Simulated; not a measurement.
{"formula": "SrCaB5O9Cl·H2O", "space_group": "P1", "property": "orbital make-up of the electronic states", "method": {"name": "r²SCAN, with Löwdin's projections of the states", "program": "our DFT code", "known_error": "In our tests on 61 crystals, our DFT code and VASP agreed within 0.05 eV on a centre and 1 point on a share nine times in ten, but another choice of orbitals often changes a share by 10 to 60% of itself, and typically moves a centre by 0.1 eV, or by 0.3 for an early metal's d and 0.7 for a metal's p."}, "notes": ["Our DFT code projects the states on free atoms' orbitals, made orthogonal by Löwdin's method, and our own script averages over energy, so counts and shares are approximate.", "A shell's centre is the mean energy of the middle 80% of its filled states, over all its element's atoms, and its marks are the means around their 10% and 90% points. Its count includes its share of the bonds, so a formally empty shell has one too.", "What a shell has below the lowest energy that is counted, as in the 2s bands of N, O and F, is left out, so its count can be short.", "Energies are from the valence-band top, and states are counted down to −12 eV. A shell may have gaps between its marks, so its centre is a mean and needn't be a level. Weight in a distant band can pull a mark far out, and the centre too.", "The shares of the highest filled and the lowest empty state are means over any states that are degenerate with them. Those within 0.3 eV can differ, since a flatter band nearby can outweigh that state.", "The empty d shells of Sr and Ca are projected on for the shares, and not for the counts.", "The d shells of Sr and Ca are wide enough to take in part of the neighbours' states, so their weight in the filled states can be too high.", "The remaining notes are on the crystal's structure and ground state.", "The gap in r²SCAN is typically 20 to 30% too narrow, by our tests."], "caution": "Some of these results are doubtful; see the notes after them.", "values": {"filled_shells": {"H 1s": {"electrons_per_atom": 0.4, "centre_eV": -7.19, "lower_mark_eV": -7.8, "upper_mark_eV": -4.2}, "B 2p": {"electrons_per_atom": 1.1, "centre_eV": -5.15, "lower_mark_eV": -7.6, "upper_mark_eV": -2.4}, "O 2p": {"electrons_per_atom": 5.0, "centre_eV": -3.14, "lower_mark_eV": -7.3, "upper_mark_eV": -0.6}, "Cl 3p": {"electrons_per_atom": 5.7, "centre_eV": -1.02, "lower_mark_eV": -1.9, "upper_mark_eV": -0.6}}, "shares_within_0.3_eV_of_the_valence_band_top_percent": {"O 2p": 94, "Cl 3p": 3, "B 2p": 1, "Ca 3d": 1, "the rest": 1}, "shares_within_0.3_eV_of_the_conduction_band_bottom_percent": {"Sr 4d": 16, "H 1s": 9, "Ca 3d": 3, "O 2p": 3, "B 2p": 2, "Cl 3p": 1, "the rest": 67}, "shares_of_the_highest_filled_state_percent": {"O 2p": 95, "Cl 3p": 3, "the rest": 1}, "shares_of_the_lowest_empty_state_percent": {"Sr 4d": 14, "H 1s": 9, "Ca 3d": 3, "O 2p": 2, "B 2p": 1, "the rest": 72}}, "structure": {"cell": {"a": 6.384, "b": 6.463, "c": 6.602, "alpha": 76.87, "beta": 61.28, "gamma": 60.75}, "sites": [["Sr", "1a", -0.0085, 0.0192, -0.0017], ["Ca", "1a", 0.6705, 0.5347, 0.4598], ["H", "1a", 0.1168, 0.4171, 1.0094], ["H", "1a", 0.8805, 0.5882, -0.0495], ["B", "1a", 0.1889, 0.4231, 0.4506], ["B", "1a", 0.3235, 0.0135, 0.3416], ["B", "1a", 0.5355, 0.9667, 0.89], ["B", "1a", 0.569, 0.0933, 0.4929], ["B", "1a", 0.9751, 0.8628, 0.5511], ["O", "1a", 0.1272, 0.2626, 0.4169], ["O", "1a", 0.2232, 0.853, 0.5085], ["O", "1a", 0.3546, 0.9812, 0.1133], ["O", "1a", 0.4194, 0.3521, 0.4667], ["O", "1a", 0.4331, 0.0264, 0.7319], ["O", "1a", 0.5803, 0.9601, 0.3308], ["O", "1a", 0.8051, 0.8834, 0.8151], ["O", "1a", 0.829, 0.062, 0.4409], ["O", "1a", 0.9358, 0.4496, 0.0447], ["O", "1a", 0.9959, 0.6497, 0.4811], ["Cl", "1a", 0.4663, 0.4813, 0.9254]], "relaxed_in": "r²SCAN", "starting_structure": "a measured one from the Crystallography Open Database"}, "ground_state": {"method": "r²SCAN", "program": "our DFT code", "energy_above_hull_meV_per_atom": 0, "magnetic_order": "none"}, "notes_on_the_results": {"notes": ["The rest of the states lies in shells that aren't named, such as most elements' outer s, or in no orbital, as between the atoms. At the conduction-band bottom it is so large that the named shells are a poor description. Most metals' empty p shells aren't projected on, so their neighbours' counts and shares take in part of that weight."]}, "run_times": {"this_property": ["Our DFT code, r²SCAN single point with density of states, 2 runs (20 atoms, 5×5×5 k-mesh, 1,100-point k-mesh for the density of states): 98 s to 1.8 min each on 16 vCPUs (AMD EPYC).", "Of these, the runs added for the analysis of the shells (methods run: r²SCAN) used 26 vCPU-minutes.", "Of these, the runs added for the analysis of the band edges (methods run: r²SCAN) used 29 vCPU-minutes.", "A calculation may also rest on runs that weren't added for it."]}}